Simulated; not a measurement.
{"formula": "Ba4Zr3TiO12", "space_group": "P4/mmm", "property": "core-level binding energy in X-ray photoemission", "of": {"line": "Ti 2p3/2"}, "method": {"name": "HSE06 without the valence electrons' spin–orbit coupling, with a core electron taken out of one atom in a supercell of 80 atoms, and the valence electrons relaxed (ΔSCF)", "program": "dft", "known_error": "In our tests without moments, this calculation in HSE06 missed 25 measured lines of B to Ti by 0.45 eV on average, mostly on the low side."}, "notes": ["The hole leaves the supercell charged. The DFT code adds 0.33 eV for its periodic images, with the electrons' permittivity of 4.8 that it gives in r²SCAN.", "Counted from the valence band's top, an energy tells as much of that top as of the atom's charge, and a spectrum that is counted from the Fermi level would lie higher.", "The energies are the calculation's own, with no measured line to set their scale. In the supercell, the DFT code's search for a lower state of the electrons was off. Satellites, vibrations and surfaces are left out.", "The remaining notes are on the crystal's structure and ground state.", "The gap in r²SCAN is typically 20 to 30% too narrow, by our tests."], "structure": {"cell": {"a": 4.165, "c": 16.566}, "sites": [["Ba", "2g", 0, 0, 0.1278], ["Ba", "2g", 0, 0, 0.3831], ["Zr", "1c", 0.5, 0.5, 0], ["Zr", "2h", 0.5, 0.5, 0.2546], ["Ti", "1d", 0.5, 0.5, 0.5], ["O", "2e", 0, 0.5, 0.5], ["O", "2f", 0, 0.5, 0], ["O", "2h", 0.5, 0.5, 0.1276], ["O", "2h", 0.5, 0.5, 0.3836], ["O", "4i", 0, 0.5, 0.2544]], "relaxed_in": "r²SCAN", "starting_structure": "a calculated one from the Materials Project"}, "values": {"binding_energy_from_the_valence_band_top_eV": 455.7, "counted_from": "the valence band's top"}, "ground_state": {"method": "r²SCAN", "program": "dft", "energy_above_hull_meV_per_atom": 12, "magnetic_order": "none"}, "notes_on_the_results": {"notes": ["The same calculation in plain r²SCAN gives 458.35 eV. Part of that difference is the core's own, and alike in all of the element's crystals."]}, "run_times": {"this_property": ["HSE06 single point (20 atoms, 16 k-points): 12 s on 16 vCPUs (AMD EPYC).", "r²SCAN DFPT permittivity and Born charges with their ground state (20 atoms, 64 k-points, further k-points of its own for the field's response): 25 s on 16 vCPUs (AMD EPYC).", "pydefect, image-charge correction: 1 s on 4 vCPUs (Intel Xeon).", "HSE06 ΔSCF core-level binding energy from a ground state and a spin-polarised core-hole run (80 atoms, 4 k-points): 18 min on 32 vCPUs (AMD EPYC).", "r²SCAN single point (20 atoms, 16 k-points): 8 s on 4 vCPUs (AMD EPYC).", "r²SCAN ΔSCF core-level binding energy from a ground state and a spin-polarised core-hole run (80 atoms, 4 k-points): 65 s on 16 vCPUs (AMD EPYC).", "Together these used 10 vCPU-hours."]}}